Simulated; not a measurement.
{"formula": "ThVO4Cl", "space_group": "C2/m", "property": "Bader charges", "method": {"name": "r²SCAN, with Bader's analysis of the density", "program": "our DFT code", "known_error": "In our tests on over 100 crystals, our DFT code's and VASP's mean charges of an element differed by 0.01 e in the median, and by about 0.3 e at most, in perchlorates, where our DFT code's match a calculation with all the electrons."}, "notes": ["Sites are numbered by element in the order of the structure's list, and are given only where an element's atoms differ by 0.05 e or more.", "A Bader charge is not an oxidation state: in a salt it's usually smaller, and in an alloy it also counts how the atoms share the space.", "Our own script averages the atoms' charges, and gives any maximum of the density on a bond between two like atoms of a non-metal or metalloid to those atoms.", "The values leave out spin–orbit coupling.", "The remaining notes are on the crystal's structure and ground state.", "In our tests on thirteen oxides of pentavalent V, the gap in r²SCAN was from 13% narrower than the measured one to 30% wider, and more often wider."], "values": {"mean_charges_e": {"Th": 2.85, "V": 2.3, "O": -1.11, "Cl": -0.71}, "charges_of_unlike_sites_e": {"O1": -1.06, "O2": -1.06, "O3": -1.16}, "mean_basin_volumes_Å3": {"Th": 17.7, "V": 7.6, "O": 16.2, "Cl": 30.3}}, "structure": {"cell": {"a": 10.284, "b": 7.24, "c": 6.82, "beta": 105.59}, "sites": [["Th", "4i", 0.2347, 0, 0.1298], ["V", "4i", 0.3629, 0, 0.7306], ["O", "4i", 0.286, 0, 0.4799], ["O", "4i", 0.4688, 0, 0.2276], ["O", "8j", 0.1907, 0.3181, 0.1423], ["Cl", "4i", 0.0171, 0, 0.7642]], "relaxed_in": "r²SCAN", "starting_structure": "a calculated one from the Alexandria database"}, "ground_state": {"method": "r²SCAN", "program": "our DFT code", "energy_above_hull_meV_per_atom": 0, "magnetic_order": "none"}, "run_times": {"this_property": ["Our DFT code, r²SCAN single point with Bader charges (14 atoms, 180 k-points): 7 s on 16 vCPUs (Intel Xeon)."]}}